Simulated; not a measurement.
{"formula": "MgPtAuIn", "space_group": "F-43m", "property": "orbital make-up of the electronic states", "method": {"name": "r²SCAN, with Löwdin's projections of the states", "program": "our DFT code", "known_error": "In our tests on 61 crystals, our DFT code and VASP agreed within 0.05 eV on a centre and 1 point on a share nine times in ten, but another choice of orbitals often changes a share by 10 to 60% of itself, and typically moves a centre by 0.1 eV, or by 0.3 for an early metal's d and 0.7 for a metal's p."}, "notes": ["Our DFT code projects the states on free atoms' orbitals, made orthogonal by Löwdin's method, and our own script averages over energy, so counts and shares are approximate.", "A shell's centre is the mean energy of the middle 80% of its filled states, over all its element's atoms, and its marks are the means around their 10% and 90% points. Its count includes its share of the bonds, so a formally empty shell has one too.", "Energies are from the Fermi level, and states are counted down to −12 eV, or −17 for In 5s and In 5p. A shell may have gaps between its marks, so its centre is a mean and needn't be a level. Weight in a distant band can pull a mark far out, and the centre too.", "Densities of states are of both spins, and are converged to about 5%, except beside narrow peaks and in dips. Those at the Fermi level are averaged over about 0.1 eV, so beside a steep edge they take in its tail.", "The rest of the states lies in shells that aren't named, such as most elements' outer s, or in no orbital, as between the atoms. Most metals' empty p shells aren't projected on, so their neighbours' counts and shares take in part of that weight.", "These states are calculated without spin–orbit coupling, which would split Au 5d, In 5p and Pt 5d."], "values": {"filled_shells": {"Pt 5d": {"electrons_per_atom": 9.3, "centre_eV": -3.17, "lower_mark_eV": -5.0, "upper_mark_eV": -1.8}, "Au 5d": {"electrons_per_atom": 9.7, "centre_eV": -5.26, "lower_mark_eV": -6.2, "upper_mark_eV": -3.5}, "In 5s": {"electrons_per_atom": 1.3, "centre_eV": -6.7, "lower_mark_eV": -9.1, "upper_mark_eV": -1.5}, "In 5p": {"electrons_per_atom": 2.7, "centre_eV": -3.98, "lower_mark_eV": -7.1, "upper_mark_eV": -0.7}}, "states_at_the_fermi_level_per_eV_per_atom": 0.28, "mean_states_per_eV_per_atom_in_ranges_from_the_fermi_level": {"−1.5 to 0 eV": 0.35, "−0.3 to 0 eV": 0.29, "0 to 0.3 eV": 0.27, "0 to 1.5 eV": 0.26}, "shares_at_the_fermi_level_percent": {"In 5p": 36, "Pt 5d": 22, "In 5s": 10, "Au 5d": 6, "the rest": 27}, "states_at_the_fermi_level_per_eV_per_atom_of_its_element": {"Pt 5d": 0.24, "Au 5d": 0.067, "In 5s": 0.1, "In 5p": 0.39}}, "structure": {"cell": {"a": 6.547}, "sites": [["Mg", "4a", 0, 0, 0], ["Pt", "4c", 0.25, 0.25, 0.25], ["Au", "4d", 0.75, 0.75, 0.75], ["In", "4b", 0.5, 0.5, 0.5]], "relaxed_in": "r²SCAN", "starting_structure": "a calculated one from the Alexandria database"}, "ground_state": {"method": "r²SCAN", "program": "our DFT code", "energy_above_hull_meV_per_atom": 75, "magnetic_order": "none"}, "notes_on_the_results": {"notes": ["Within 1.5 eV of the Fermi level the density of states, per eV and atom and averaged over about 0.1 eV, is highest (0.43) at the lower end of that range. Within 1.5 eV of the Fermi level it is lowest (0.25) at +1.35 eV."]}, "run_times": {"this_property": ["Our DFT code, r²SCAN single point with density of states (4 atoms, 9×9×9 k-mesh, 17×17×17 k-mesh for the density of states): 16 s on 4 vCPUs (AMD EPYC)."]}}